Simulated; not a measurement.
{"formula": "Zr2CoIrBi2", "space_group": "Pm", "property": "orbital make-up of the electronic states", "method": {"name": "r²SCAN, with Löwdin's projections of the states", "program": "our DFT code", "known_error": "In our tests on 61 crystals, our DFT code and VASP agreed within 0.05 eV on a centre and 1 point on a share nine times in ten, but another choice of orbitals often changes a share by 10 to 60% of itself, and typically moves a centre by 0.1 eV, or by 0.3 for an early metal's d and 0.7 for a metal's p."}, "notes": ["Our DFT code projects the states on free atoms' orbitals, made orthogonal by Löwdin's method, and our own script averages over energy, so counts and shares are approximate.", "A shell's centre is the mean energy of the middle 80% of its filled states, over all its element's atoms, and its marks are the means around their 10% and 90% points. Its count includes its share of the bonds, so a formally empty shell has one too.", "Energies are from the valence-band top, and states are counted down to −12 eV, or −17 for Zr 4d, Bi 6s and Bi 6p. A shell may have gaps between its marks, so its centre is a mean and needn't be a level. Weight in a distant band can pull a mark far out, and the centre too.", "The shares of the highest filled and the lowest empty state are means over any states that are degenerate with them. Those within 0.3 eV can differ, since a flatter band nearby can outweigh that state.", "The rest of the states lies in shells that aren't named, such as most elements' outer s, or in no orbital, as between the atoms. Most metals' empty p shells aren't projected on, so their neighbours' counts and shares take in part of that weight.", "These states are calculated without spin–orbit coupling, which would split Bi 6p and Ir 5d.", "The remaining notes are on the crystal's structure and ground state.", "r²SCAN puts the magnetic metals Cr, Fe and Co too low in energy beside many of their compounds, so one that has been made can seem unstable, most of all where that element is among its competing phases.", "Without spin–orbit coupling, the gap in r²SCAN of a compound of Pb, Bi or Po can be far wider than the real one, as it is in PbTe and Bi₂Te₃.", "With spin–orbit coupling a gap in r²SCAN is usually too narrow, so it needn't be nearer the real one than the gap without."], "caution": "The crystal's structure or ground state is in some doubt; see the notes after the results.", "structure": {"cell": {"a": 7.75, "b": 4.468, "c": 14.82, "beta": 99.89}, "sites": [["Zr", "1a", 0, 0, 0], ["Zr", "1a", 0.2449, 0, 0.7489], ["Zr", "1a", 0.4934, 0, 0.4922], ["Zr", "1a", 0.7517, 0, 0.2504], ["Zr", "1b", 0.2468, 0.5, 0.2509], ["Zr", "1b", 0.4946, 0.5, 0.9998], ["Zr", "1b", 0.7474, 0.5, 0.7481], ["Zr", "1b", 0.9971, 0.5, 0.492], ["Co", "1a", 0.0617, 0, 0.188], ["Co", "1a", 0.308, 0, 0.9374], ["Co", "1a", 0.8102, 0, 0.4324], ["Co", "1b", 0.3079, 0.5, 0.432], ["Ir", "1a", 0.5576, 0, 0.6834], ["Ir", "1b", 0.0587, 0.5, 0.6838], ["Ir", "1b", 0.5606, 0.5, 0.1872], ["Ir", "1b", 0.8104, 0.5, 0.9373], ["Bi", "1a", 0.1224, 0, 0.3718], ["Bi", "1a", 0.3618, 0, 0.1217], ["Bi", "1a", 0.6111, 0, 0.8751], ["Bi", "1a", 0.8684, 0, 0.614], ["Bi", "1b", 0.1324, 0.5, 0.8766], ["Bi", "1b", 0.3688, 0.5, 0.6146], ["Bi", "1b", 0.6246, 0.5, 0.3776], ["Bi", "1b", 0.8848, 0.5, 0.1286]], "relaxed_in": "r²SCAN", "starting_structure": "a calculated one from the Open Quantum Materials Database"}, "values": {"filled_shells": {"Zr 4d": {"electrons_per_atom": 3.1, "centre_eV": -2.03, "lower_mark_eV": -5.5, "upper_mark_eV": -0.5}, "Co 3d": {"electrons_per_atom": 8.1, "centre_eV": -1.2, "lower_mark_eV": -2.4, "upper_mark_eV": -0.5}, "Ir 5d": {"electrons_per_atom": 8.1, "centre_eV": -2.69, "lower_mark_eV": -4.3, "upper_mark_eV": -1.3}, "Bi 6s": {"electrons_per_atom": 1.6, "centre_eV": -11.5, "lower_mark_eV": -12.0, "upper_mark_eV": -8.8}, "Bi 6p": {"electrons_per_atom": 3.6, "centre_eV": -3.37, "lower_mark_eV": -5.3, "upper_mark_eV": -0.8}}, "shares_within_0.3_eV_of_the_valence_band_top_percent": {"Zr 4d": 45, "Co 3d": 29, "Bi 6p": 13, "Ir 5d": 7, "the rest": 6}, "shares_within_0.3_eV_of_the_conduction_band_bottom_percent": {"Zr 4d": 37, "Co 3d": 36, "Bi 6p": 13, "Ir 5d": 9, "Bi 6s": 1, "the rest": 4}, "shares_of_the_highest_filled_state_percent": {"Zr 4d": 70, "Bi 6p": 11, "Co 3d": 10, "Ir 5d": 3, "the rest": 7}, "shares_of_the_lowest_empty_state_percent": {"Co 3d": 42, "Zr 4d": 32, "Bi 6p": 12, "Ir 5d": 11, "the rest": 2}}, "ground_state": {"method": "r²SCAN", "program": "our DFT code", "energy_above_hull_meV_per_atom": 15, "magnetic_order": "none"}, "notes_on_the_results": {"notes": ["The remaining notes are on the crystal's structure and ground state.", "The ground state's band edges weren't searched for again with spin–orbit coupling, so its gap with that may be too wide."]}, "run_times": {"this_property": ["Our DFT code, r²SCAN single point with density of states (24 atoms, 72 k-points, 416-point k-mesh for the density of states): 4.3 min on 16 vCPUs (AMD EPYC)."]}}